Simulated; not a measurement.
{"formula": "Y3Ru0.5Rh0.5", "space_group": "Pnma", "property": "random alloy", "of": {"alloy": "Y3Ru1-xRhx", "x": 0.5}, "method": {"name": "r²SCAN on a special quasirandom cell of 64 atoms, at 0 K and without the entropy of mixing", "program": "The DFT code, and icet 4.0 for the arrangement", "known_error": "We have no test on such alloys, and in our tests on eight alloys of two metals, the mixing energy missed the measured or fitted one by 17 meV per atom on average, and by 48 in Cu–Au."}, "notes": ["The formation energy is relative to hcp Y (ferromagnetic in r²SCAN, unlike the real metal; the moments lower that metal by about 40 meV per Y atom), fcc Rh and hcp Ru."], "values": {"mixing_energy_meV_per_atom": 3.0, "interaction_parameter_eV_per_shared_site": 0.048, "formation_energy_eV_per_atom": -0.404, "net_spin_moment_μB_per_atom": 0.05, "density_g_per_cm3": 5.65, "volume_Å3_per_atom": 27.08, "volume_above_vegards_law_percent": 0.0}, "structure": {"cell": {"a": 7.243, "b": 9.386, "c": 6.374}, "sites": [["Y", "4c", 0.0428, 0.25, 0.1361], ["Y", "8d", 0.1747, 0.0658, 0.6736], [{"Ru": 0.5, "Rh": 0.5}, "4c", 0.385, 0.25, 0.9586]], "relaxed_in": "r²SCAN", "starting_structure": "one between the relaxed Y3Ru and Y3Rh, both begun in the structure of Y3Ru, which is a calculated one from the Materials Project"}, "ground_state": {"method": "r²SCAN", "program": "dft", "energy_above_hull_meV_per_atom": 3}, "notes_on_the_results": {"notes": ["The mixing energy takes the end members on the cell's own k-points, and would be 3.1 meV per atom with them on their usual meshes. In our tests on small cells of metals, the k-points left errors of up to 4 meV per atom in the mixing energy.", "The cell's spins were started in the ferromagnetic order that was found for Y3Rh. No other start was tried, so a lower state may exist, and a real alloy's spins may be disordered. The mixing energy is taken from each end member's own lowest state, which for Y3Ru has no moments.", "The structure is the supercell's average, in Y3Ru's symmetry, and the atoms lie up to 0.22 Å from its sites. A learned potential took the relaxation's first steps, and DFT finished it."]}, "run_times": {"this_property": ["r²SCAN single point, 2 runs (16 atoms): 19 s (72 k-points, light settings) and 33 s (24 k-points, spin-polarised) on 4 vCPUs (AMD EPYC).", "r²SCAN single point, 3 runs (16 atoms): from 12 s to 13 s (both of those: 72 k-points, spin-polarised, light settings) on 16 vCPUs (AMD EPYC), summing to 38 s.", "r²SCAN relaxation (16 atoms, 96 k-points, 5 steps): 16 s on 16 vCPUs (AMD EPYC).", "r²SCAN single point with band energies (16 atoms, 120 k-points, bands at 126 k-points): 25 s on 16 vCPUs (AMD EPYC).", "The learned potential PET-MAD, first guess at the structure, which DFT may not use (16 atoms): 9 s on 4 vCPUs (Intel Xeon).", "r²SCAN single point, 2 runs (16 atoms): 14 s (72 k-points, light settings) and 39 s (24 k-points, spin-polarised) on 4 vCPUs (AMD EPYC).", "r²SCAN single point, 13 runs: from 14 s (16 atoms, 72 k-points, spin-polarised, light settings) to 21 min (64 atoms, 4×4×4 k-mesh, spin-polarised) on 16 vCPUs (AMD EPYC), summing to 28 min.", "r²SCAN relaxation, 3 runs: from 20 s (16 atoms, 96 k-points, 6 steps) to 24 min (64 atoms, 3×3×3 k-mesh, spin-polarised, 7 steps) on 16 vCPUs (AMD EPYC), summing to 25 min.", "r²SCAN single point with band energies (16 atoms, 240 k-points, bands at 116 k-points, spin-polarised): 91 s on 16 vCPUs (AMD EPYC).", "The learned potential PET-OMat, relaxations of the shaken end members, with the choice of their supercell (64 atoms): 15 s on 4 vCPUs (Intel Xeon).", "icet and the learned potential PET-OMat, search for a special quasirandom structure, and its relaxation to start DFT from (64 atoms): 22 s on 4 vCPUs (Intel Xeon).", "Together these used 15 vCPU-hours.", "Its runs, timed or not, include those on its pure end members."]}}